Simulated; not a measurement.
{"formula": "Ba3SnTeS4", "space_group": "Cmcm", "property": "point defect", "of": {"defect": "La on Ba's site", "site": ["Ba", "4c", 0, 0.0498, 0.25]}, "method": {"name": "HSE06 supercell at one k-point, with the atoms held where r²SCAN+rVV10 left them after a search in PBEsol, and corrected for its size", "program": "VASP 6.6.1, with our DFT code for the band gap and the permittivities, and pydefect 0.10.1 for the correction"}, "notes": ["Charges from +1 to −1 were calculated, in a supercell of 54 atoms whose images lie 9.8 Å apart. There, at one mean-value k-point, away from Γ, VASP relaxed twelve defect structures with PBEsol, and then, with r²SCAN+rVV10, the best at each charge that the defect held. A relaxation stops, often at its first step in the second functional, once it is predicted to gain under 4 meV more in the first or 8 meV in the second, and that gain is counted. One that runs out of steps may have up to 50 meV left. The size correction (after Kumagai and Oba) uses a static permittivity of 13 to 27 by axis. Of two sites it is on the one that is lowest at a charge of +1, by 0.08 eV in PBEsol. Its other charges were started only there, and on another site its levels may differ.", "This La has its usual valence at a charge of +1, so at −1 the last electrons may be trapped on the host's atoms beside it. Only the nearest neighbours are listed, so longer bonds may be left out.", "The remaining notes are on the crystal's structure and ground state.", "The gap in r²SCAN+rVV10 is typically 20 to 30% too narrow, by our tests.", "With spin–orbit coupling a gap in r²SCAN+rVV10 is usually too narrow, so it needn't be nearer the real one than the gap without."], "caution": "Some of these results are doubtful; see the notes after them.", "structure": {"cell": {"a": 6.968, "b": 16.442, "c": 9.795}, "sites": [["Ba", "4c", 0, 0.0498, 0.25], ["Ba", "8f", 0, 0.3456, 0.0164], ["Sn", "4c", 0, 0.8162, 0.25], ["Te", "4c", 0, 0.504, 0.25], ["S", "8f", 0, 0.1068, 0.5475], ["S", "8g", 0.2264, 0.2313, 0.25]], "relaxed_in": "r²SCAN+rVV10", "starting_structure": "a calculated one from the Open Quantum Materials Database"}, "values": {"host_band_gap_eV": 2.76, "stable_charges": [1, -1], "transition_levels": [{"charges": "+1/-1", "above_valence_band_eV": 1.77, "below_conduction_band_eV": 0.99}]}, "ground_state": {"method": "r²SCAN+rVV10", "program": "our DFT code", "energy_above_hull_meV_per_atom": 10, "magnetic_order": "none"}, "notes_on_the_results": {"notes": ["VASP then ran HSE06 on three of the defect's structures and on the perfect cell, with the atoms held. Those are the states that were stable in r²SCAN or might become so, with any other spin that lay lowest in PBEsol but that neither of the two could hold, and the hybrid hasn't tested any other charge. The valence-band top is the perfect cell's highest level, moved by r²SCAN's step from its k-point to the true top, and the gap of 2.8 eV is HSE06's by our DFT code. These values leave out spin–orbit coupling, which narrows the ground state's gap by 0.13 eV.", "As the Fermi level rises through the gap, the defect's charge goes from +1 to −1. (+1/−1) lies 1.77 eV above the valence-band top and 0.99 eV below the conduction-band bottom. It takes more than one electron at once (negative U), and there the charge 0 lies 0.20 eV higher.", "Counting from the valence-band top, the study from r²SCAN+rVV10's energies, in the same gap, has (+1/−1) at 1.77 eV.", "At a charge of +1, it has 6 S at 2.99 to 3.26 Å and 2 Te at 3.41 Å, where Ba had 6 S at 3.06 to 3.37 Å and 2 Te at 3.56 Å. At a charge of −1, it has 4 S at 2.71 to 3.05 Å and 2 Te at 3.33 Å, where Ba had 6 S at 3.06 to 3.37 Å and 2 Te at 3.56 Å (of which 2 S are now 3.77 Å away), and 2 S atoms have moved 0.7 to 0.8 Å off their sites.", "At a charge of −1 at least one starting structure didn't settle, or rearranged the whole cell, and is left out. Where La has a partly filled d or f shell, its levels are less sure, since its structures and spins come from semilocal functionals, and a hybrid too can misplace such a shell.", "HSE06 often makes so wide a gap too narrow, by a few tenths of an eV or, in the widest, by over 2 eV, so levels may lie further from one edge or both than is given, and one just inside the true gap may be missed."], "on_the_method": {"known_error": "Twenty donors' levels were 0.13 eV from measured ones on average, but the eight deeper than 0.1 eV were 0.3 off and the worst 1.2."}}, "run_times": {"this_property": ["Our DFT code, r²SCAN single point, 2 runs (18 atoms): 21 s (72 k-points) and 22 s (24 k-points) on 4 vCPUs (AMD EPYC).", "Our DFT code, r²SCAN single point with band energies (18 atoms, 24 k-points, bands at 49 k-points): 18 s on 16 vCPUs (AMD EPYC).", "Our DFT code, r²SCAN single point with band energies (18 atoms, 24 k-points, bands at 8 k-points): 21 s on 4 vCPUs (AMD EPYC).", "Our DFT code, HSE06 single point (18 atoms, 32 k-points): 1.9 min on 32 vCPUs (Intel Xeon).", "Our DFT code, r²SCAN single point with band energies (18 atoms, 45 k-points, bands at 4 k-points): 22 s on 4 vCPUs (Intel Xeon).", "Our DFT code, r²SCAN DFPT Γ-point phonons, permittivity and Born charges with their ground state (18 atoms, 36 k-points, further k-points of its own for the field's response): 56 s on 16 vCPUs (AMD EPYC).", "Our DFT code, r²SCAN DFPT Γ-point phonons with their ground state (18 atoms, 120 k-points): 73 s on 16 vCPUs (AMD EPYC).", "pydefect, finite-size charge corrections, 13 runs: 2 to 4 s each on 4 vCPUs, summing to 36 s.", "Its runs, timed or not, include those on the perfect crystal, and the semilocal search for the defect's structures."]}}